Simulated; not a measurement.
{"subject": "In₂O₃ with Sc on 6.25% of the In sites (1.9×10²¹ cm⁻³)", "series": ["Dopants on 6.25% of the In sites of In₂O₃ (1.9×10²¹ cm⁻³)", "Sc on In in In₂O₃"], "host": {"name": "In₂O₃", "space_group": "Ia-3", "conventional_vectors_ang": {"a": [0.0, 0.0, -10.157], "b": [0.0, 10.157, 0.0], "c": [10.157, 0.0, 0.0]}, "about": "Its lattice was relaxed beforehand in our DFT code, with r²SCAN.", "conduction_edge_at": "Γ", "valence_edge_at": "0.19 of the way from Γ to H"}, "cell": {"about": "One neutral dopant in a periodic cell with the undoped lattice, so the dopants form an ordered array, all of them substitutional, with no pairs, clusters or compensating defects. It doesn't show whether so much can be dissolved, or how much of it would be active in a real sample. In particular, one neutral dopant can't form a negative DX centre by taking another's electron.", "formula": "In15O24Sc", "nearest_dopants_apart_ang": 8.8, "vectors_ang": [[-5.078, 5.078, 5.078], [5.078, -5.078, 5.078], [5.078, 5.078, -5.078]]}, "structure": {"method": "r²SCAN in VASP 6.6.1 (our patched build), on a k-mesh of 3×3×3, through Γ, with our own optimiser. PBEsol first relaxed 12 starts with no symmetry in a cell of 80 atoms: the dopant on each of the 2 distinct sites, and on the best one or two, with its neighbours moved out or in, with a bond broken in either of two ways, and shaken. r²SCAN then relaxed the lowest few there, each with the symmetry that it nearly had, and the best once more with no symmetry and a bond stretched. The lowest, and up to three others that might be lower at this concentration, were then relaxed in this cell. A form with less symmetry is taken only if it's lower by about 0.03 eV. In r²SCAN, a dopant whose valence differs from the replaced atom's began with a moment, and unless one is given lost it, or was lower without it. A hybrid's own relaxation, which wasn't run, might trap a carrier that this leaves free.", "site": "In 24d, beside 6 O", "point_group": "2", "keeps_the_site's_symmetry": true, "dopant's_move_ang": 0.0, "bonds_ang": ["O 2.096", "O 2.096", "O 2.145", "O 2.145", "O 2.205", "O 2.205"], "the_replaced_atom's_bonds_ang": ["O 2.135", "O 2.135", "O 2.205", "O 2.205", "O 2.228", "O 2.228"], "atoms_near_the_dopant_ang": ["Sc 0.000 0.000 0.000", "O -1.523 -0.941 -1.089", "O -1.523 0.941 1.089", "O 0.734 -1.313 1.530", "O 0.734 1.313 -1.530", "O 1.211 -1.411 -1.186", "O 1.211 1.411 1.186", "In 2.187 0.002 2.533", "In 2.187 -0.002 -2.533", "In -0.341 2.189 2.532", "In -0.341 -2.189 -2.532", "In 2.189 2.537 -0.334", "In 2.189 -2.537 0.334", "O 3.529 0.972 -1.118", "O 3.529 -0.972 1.118", "In -2.879 0.004 -2.530", "In -2.879 -0.004 2.530", "In -0.347 2.873 -2.531", "In -0.347 -2.873 2.531", "In -2.880 2.532 0.347", "In -2.880 -2.532 -0.347", "O -1.464 -1.344 3.513", "O -1.464 1.344 -3.513", "O 0.853 -0.968 -3.960", "O 0.853 0.968 3.960"], "other_forms": [{"energy_over_it_eV": 0.05, "site": "In 8b, beside 6 O", "point_group": "-3", "keeps_the_site's_symmetry": true, "dopant's_move_ang": 0.0, "bonds_ang": ["O 2.143", "O 2.143", "O 2.143", "O 2.143", "O 2.143", "O 2.143"]}], "notes": ["Another site or form lies close, and the other methods might prefer it."]}, "lattice_strain": {"method": "r²SCAN in VASP 6.6.1 (our patched build): the doped cell's stress, less the undoped cell's and corrected for the plane waves' cutoff and the forces left on its atoms, over the host's stiffness. This is the strain that would free the cell, to first order, averaged over the dopant's orientations. It includes the free carriers' own effect. The bands below are at the undoped lattice, and the gap's further change is the undoped host's under this strain, in r²SCAN.", "known_error": "Against measured lattices, for 17 dopants in Si, Ge, diamond, GaAs, GaSb and two oxides, the median error in the strain over the dopants' density was 0.25 Å³, or 9%, with every sign right, which passed our check. In those oxides, Nb's in SrTiO₃ was 1% too large, and Sn's in In₂O₃ 37% too small. It has no layered host.", "mean_linear_strain_percent": -0.161, "linear_strain_over_the_dopants'_density_ang3": -0.84, "gap's_further_change_eV": 0.027}, "bands": {"method": "Each method is a self-consistent run in VASP 6.6.1 (our patched build) on the structure above, with a Gaussian smearing of 0.08 eV and no spin–orbit coupling. Our own script unfolds its orbitals by projecting them on the host's Bloch states. A doped cell's band edge is where most of the weight of the host's edge state has gone, so the dopant's own states may lie in the gap beyond it. Where the dopant splits degenerate states, an edge or valley is the mean of those that fold onto one k-point of the cell. Changes are from the same cell with no dopant, and an edge's own shift is against the mean potential at the cores of the host's atoms beyond the dopant's neighbours. A share on an atom is that of the weight within all the atoms' spheres. Carriers count as free where over half of their orbital (or 35%, if that gives a whole number of them) lies on the host's few states nearest the edge, or nearly all on its nearest dozen, and the edge itself holds some. Two filled orbitals that share one such state evenly count as one. The plane waves reach 430 eV, with the PAW files In_d_GW, O_GW and Sc_sv. Levels are from the doped cell's valence edge, and their ranges are over the k-points that were run. The dopant's own are the states with over a quarter of their weight on it, within the energies that were looked at.", "known_error": "For 11 isovalent dopants in tetrahedral hosts and In₂O₃, HSE06's change of gap, with the lattice free, always had the measured sign, and a median error of 0.02 eV, or 18% (15 to 34% in the meta-GGAs). It missed our check on the differences between one host's dopants. In our tests on F in ZnO and Al in Si, a cutoff of 620 eV with finer grids moved the meta-GGAs' change of gap, Fermi level and mass by at most 1%. For Al in 54 atoms of Si, a finer k-mesh moved HSE06's by 3%, 1% and under 1%. The array's shape matters. For 147 dopants in two shapes of cell, scaled to one concentration, r²SCAN's change of gap differed by a median of 0.012 eV (28% of it), and for one in ten by over 0.04 eV, or more than its own size. ", "HSE06, a screened hybrid": {"k_mesh": "2×2×2, shifted off Γ", "spin": "It was run without spin.", "outcome": "It gives no free carriers.", "undoped_gap_eV": 2.587, "gap_change_eV": 0.187, "conduction_edge": {"shift_eV": 0.19, "weight_kept_percent": 97, "on_the_dopant_percent": 1.2}, "valence_edge": {"shift_eV": 0.003, "weight_kept_percent": 92, "on_the_dopant_percent": 0.1}, "gap_between_the_cell's_filled_and_empty_bands_at_the_k_points_run_eV": 2.743, "conduction_band_at_the_level_that_one_electron_for_each_dopant_would_reach": {"slope_over_the_undoped_band's": 0.98, "with_only_the_seven_nearest_put_down_to_the_array": 0.98, "with_the_array's_own_slowing": 0.95, "weight_kept_percent": 96, "on_the_dopant_percent": 1.3, "mostly_in_its_shell": "d", "on_the_replaced_atom_when_undoped_percent": 3.2}}, "r²SCAN, a meta-GGA": {"k_mesh": "5×5×5, through Γ", "spin": "It was run without spin.", "outcome": "It gives no free carriers.", "undoped_gap_eV": 1.647, "gap_change_eV": 0.196, "conduction_edge": {"shift_eV": 0.195, "weight_kept_percent": 96, "on_the_dopant_percent": 1.2}, "valence_edge": {"shift_eV": -0.001, "weight_kept_percent": 92, "on_the_dopant_percent": 0.2}, "gap_between_the_cell's_filled_and_empty_bands_at_the_k_points_run_eV": 1.812, "conduction_band_at_the_level_that_one_electron_for_each_dopant_would_reach": {"slope_over_the_undoped_band's": 0.97, "with_only_the_seven_nearest_put_down_to_the_array": 0.97, "with_the_array's_own_slowing": 0.95, "weight_kept_percent": 95, "on_the_dopant_percent": 1.4, "mostly_in_its_shell": "d", "on_the_replaced_atom_when_undoped_percent": 3.4}}, "TASK, a meta-GGA made for band gaps": {"k_mesh": "5×5×5, through Γ", "spin": "It was run without spin.", "outcome": "It gives no free carriers.", "undoped_gap_eV": 2.665, "gap_change_eV": 0.197, "conduction_edge": {"shift_eV": 0.196, "weight_kept_percent": 96, "on_the_dopant_percent": 1.0}, "valence_edge": {"shift_eV": -0.001, "weight_kept_percent": 92, "on_the_dopant_percent": 0.2}, "gap_between_the_cell's_filled_and_empty_bands_at_the_k_points_run_eV": 2.831, "conduction_band_at_the_level_that_one_electron_for_each_dopant_would_reach": {"slope_over_the_undoped_band's": 0.97, "with_only_the_seven_nearest_put_down_to_the_array": 0.97, "with_the_array's_own_slowing": 0.94, "weight_kept_percent": 95, "on_the_dopant_percent": 1.5, "mostly_in_its_shell": "d", "on_the_replaced_atom_when_undoped_percent": 3.3}, "dopant's_own_levels": [{"shell": "d", "lies": "in the conduction band", "mean_eV": 6.32, "range_eV": [5.89, 6.97], "filled_percent": 0, "on_the_dopant_percent": 63}], "energies_looked_at_eV": [-1.1, 6.4]}, "LAK, a meta-GGA made for gaps and bonding": {"k_mesh": "5×5×5, through Γ", "spin": "It was run without spin.", "outcome": "It gives no free carriers.", "undoped_gap_eV": 1.915, "gap_change_eV": 0.183, "conduction_edge": {"shift_eV": 0.185, "weight_kept_percent": 96, "on_the_dopant_percent": 1.2}, "valence_edge": {"shift_eV": 0.002, "weight_kept_percent": 92, "on_the_dopant_percent": 0.2}, "gap_between_the_cell's_filled_and_empty_bands_at_the_k_points_run_eV": 2.069, "conduction_band_at_the_level_that_one_electron_for_each_dopant_would_reach": {"slope_over_the_undoped_band's": 0.97, "with_only_the_seven_nearest_put_down_to_the_array": 0.97, "with_the_array's_own_slowing": 0.95, "weight_kept_percent": 96, "on_the_dopant_percent": 1.5, "mostly_in_its_shell": "d", "on_the_replaced_atom_when_undoped_percent": 3.4}}, "agreement": "The methods agree on the number of free carriers. At the undoped lattice the gap widens in HSE06, r²SCAN, TASK and LAK."}, "run_times": ["PBEsol relaxation of a doped cell in VASP, 12 runs (80 atoms): 363 to 825 s each on 8 vCPUs (AMD EPYC, Intel Xeon).", "r²SCAN relaxation of a doped cell in VASP, 3 runs (80 atoms): 2,004 to 5,279 s each on 32 vCPUs (AMD EPYC).", "r²SCAN relaxation of a doped cell in VASP, 2 runs (40 atoms): 299 to 831 s each on 16 vCPUs (AMD EPYC).", "r²SCAN stress of the doped cell in VASP (40 atoms): 1,845 s on 32 vCPUs (AMD EPYC).", "r²SCAN stress of the undoped cell in VASP (40 atoms): 1,062 s on 16 vCPUs (AMD EPYC).", "r²SCAN bands of the doped cell in VASP (40 atoms): 1,543 s on 32 vCPUs (Intel Xeon).", "r²SCAN bands of the undoped cell in VASP (40 atoms): 1,130 s on 16 vCPUs (AMD EPYC).", "TASK bands of the doped cell in VASP (40 atoms): 1,312 s on 32 vCPUs (AMD EPYC).", "TASK bands of the undoped cell in VASP (40 atoms): 788 s on 16 vCPUs (AMD EPYC).", "LAK bands of the doped cell in VASP (40 atoms): 1,295 s on 32 vCPUs (Intel Xeon).", "LAK bands of the undoped cell in VASP (40 atoms): 787 s on 16 vCPUs (AMD EPYC).", "HSE06 bands of the doped cell in VASP (40 atoms): 1,801 s on 32 vCPUs (Intel Xeon).", "HSE06 bands of the undoped cell in VASP (40 atoms): 1,181 s on 32 vCPUs (AMD EPYC)."]}